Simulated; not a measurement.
{"formula": "PbTiF5", "space_group": "C2/c", "property": "effective masses", "method": {"name": "r²SCAN+U without spin–orbit coupling or phonons, as the bare bands' conductivity masses, averaged over each edge's carriers at 300 K", "program": "The DFT code and BoltzTraP2 26.3.1"}, "notes": ["A carrier's mass is the harmonic mean over directions.", "The distance to the next band is the least at one k-point, among the states within 0.1 eV of the edge.", "Spin–orbit coupling on its heavy atoms can change the masses markedly.", "The moments are held in their order, which a real crystal may have lost at 300 K. Another order, even of nearly the same energy, can halve or double a heavy mass.", "Values are capped at 50 mₑ. A heavier mass is only rough, and the interpolation's noise can make it far too light.", "These masses can depend strongly on the U, and with the same U two codes differed by a quarter in one of our tests. Real carriers in such a crystal may hop as small polarons, which are left out.", "Coordinates of k are in the reciprocal axes of the conventional cell.", "The remaining notes are on the crystal's structure and ground state.", "In our tests on five chlorides and bromides, the gap in r²SCAN with a U was up to 1.5 eV too narrow. We have tested no fluoride, whose gap may be several eV too narrow.", "With spin–orbit coupling a gap in r²SCAN+U is usually too narrow, so it needn't be nearer the real one than the gap without.", "r²SCAN+U can choose the wrong magnetic order, or give one to a crystal that really has none.", "A U can give moments to a compound with one d electron that really has none, as it does the metal SrVO₃, and VO₂, whose ions really pair."], "caution": "Some of these results are doubtful; see the notes after them.", "structure": {"cell": {"a": 9.381, "b": 6.939, "c": 7.96, "beta": 113.61}, "sites": [["Pb", "4e", 0, 0.4625, 0.25], ["Ti", "4a", 0, 0, 0], ["F", "4e", 0, 0.0682, 0.25], ["F", "8f", -0.0105, 0.2881, 0.9558], ["F", "8f", 0.2204, -0.0129, 0.6022]], "relaxed_in": "r²SCAN+U (U = 1.4 eV on Ti)", "starting_structure": "a calculated one from the Alexandria database"}, "values": {"electron_mass_mₑ": 33, "electron_masses_by_direction_mₑ": {"along c": 13, "normal to the bc plane": "over 50", "along b": "over 50"}, "electron_density_of_states_mass_mₑ": 22, "effective_density_of_conduction_states_at_300_K_per_cm3": 2.6e+21, "conduction_bottom_at": "zone-boundary point k = (0.5, 0.5, 0)", "distance_to_the_next_conduction_band_of_its_spin_eV": 0.04, "hole_mass_mₑ": 12, "hole_masses_by_direction_mₑ": {"along b": 5.4, "along c": 17, "normal to the bc plane": "over 50"}, "hole_density_of_states_mass_mₑ": 15, "effective_density_of_valence_states_at_300_K_per_cm3": 1.4e+21, "valence_top_at": "zone-boundary point k = (0.5, 0.5, −0.5)", "distance_to_the_next_valence_band_of_its_spin_eV": 2.75}, "ground_state": {"method": "r²SCAN+U", "program": "dft", "energy_above_hull_meV_per_atom": 9, "magnetic_order": "antiferromagnetic"}, "notes_on_the_results": {"notes": ["Electrons, whose edge lies at the zone-boundary point k = (0.5, 0.5, 0): 12.7 mₑ along c, 130 normal to the bc plane and 210 along b, with a harmonic mean of 32.9. Their density-of-states mass, with all bands and valleys, is 21.9 mₑ. At the edge's own wavevector, the next band of its spin lies 0.08 eV higher. Among the states within 0.1 eV of the edge, that vertical distance falls to about 0.04 eV.", "Holes, whose edge lies at the zone-boundary point k = (0.5, 0.5, −0.5): 5.42 mₑ along b, 16.8 along c and 6200 normal to the bc plane, with a harmonic mean of 12.3. Their density-of-states mass, with all bands and valleys, is 14.5 mₑ. At the edge's own wavevector, the next band of its spin lies 3.27 eV lower. Among the states within 0.1 eV of the edge, that vertical distance falls to about 2.75 eV.", "The remaining notes are on the crystal's structure and ground state.", "In rougher runs, whose k-points may differ, another magnetic order lies only 2.1 meV per Ti above the one that is given, and has a gap in r²SCAN+U that is about 0.4 eV narrower."], "on_the_method": {"known_error": "We have no test on magnets or on bands as narrow as its electrons' and holes', whose masses depend strongly on the functional and the U, and whose real carriers often hop as small polarons."}}, "run_times": {"this_property": ["r²SCAN+U single point with band energies, 5 runs (14 atoms, 192 k-points, spin-polarised): from 10 s (bands at 1 k-point) to 32 s (bands at 123 k-points) on 16 vCPUs, summing to 1.9 min.", "BoltzTraP2, band interpolation and Boltzmann transport (14 atoms, 6 bands, 380 irreducible k-points): 5 s on 4 vCPUs (AMD EPYC).", "Together these used 31 vCPU-minutes."]}}